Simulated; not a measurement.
{"formula": "LiH", "space_group": "Fm-3m", "property": "Bader charges", "method": {"name": "r²SCAN, with Bader's analysis of the density", "program": "our DFT code", "known_error": "In our tests on over 100 crystals, our DFT code's and VASP's mean charges of an element differed by 0.01 e in the median, and by about 0.3 e at most, in perchlorates, where our DFT code's match a calculation with all the electrons."}, "notes": ["A Bader charge is not an oxidation state: in a salt it's usually smaller, and in an alloy it also counts how the atoms share the space.", "Our own script averages the atoms' charges, and gives any maximum of the density on a bond between two like atoms of a non-metal or metalloid to those atoms.", "The remaining notes are on the crystal's structure and ground state.", "The gap in r²SCAN is typically 20 to 30% too narrow, by our tests."], "caution": "The crystal's structure or ground state is in some doubt; see the notes after the results.", "structure": {"cell": {"a": 4.005}, "sites": [["Li", "4a", 0, 0, 0], ["H", "4b", 0.5, 0.5, 0.5]], "relaxed_in": "r²SCAN", "starting_structure": "a measured one, of the deuterated compound, from the Crystallography Open Database"}, "values": {"mean_charges_e": {"Li": 0.87, "H": -0.87}, "mean_basin_volumes_Å3": {"Li": 3.4, "H": 12.7}}, "ground_state": {"method": "r²SCAN", "program": "our DFT code", "energy_above_hull_meV_per_atom": 0, "magnetic_order": "none"}, "notes_on_the_results": {"notes": ["The remaining notes are on the crystal's structure and ground state.", "Its volume ends 5% smaller than in the measured structure from which it began, which is beyond the usual error."]}, "run_times": {"this_property": ["Our DFT code, r²SCAN single point with Bader charges (2 atoms, 13×13×13 k-mesh): 1 s on 4 vCPUs (AMD EPYC)."]}}